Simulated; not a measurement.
{"material": "amorphous La₀.₆Ta₀.₄O₁.₉ on GaAs", "family": "amorphous insulators on silicon, germanium and other cubic channels", "design": {"channel": "GaAs", "host": "La", "guest": "Ta", "share": 0.4, "nitrogen": 0}, "what": "one periodic stack of amorphous La₀.₆Ta₀.₄O₁.₉ and GaAs(001), with two interfaces", "formula": "Ga48La24Ta16As40O88", "method": "A stack is periodic, with two abrupt interfaces on GaAs(001), and has no native oxide, interlayer, hydrogen or fixed charge. Both of the channel's faces end in Ga. The insulator has just enough extra anions to take the electrons of the faces' cut bonds. The insulator was melted and quenched between the faces by the learned potential PET-MAD, with every mass set to 25 u, under restraints that keep the channel whole, its back bonds free of anions, the anions apart and the film unpolarised. Then r²SCAN relaxed it for up to about eight steps at one k-point, with the channel's inner planes held, and lined up the two sides by the potentials at their atoms. The insulator's edges are medians over 6 cells of the glass alone, which PET-MAD quenched and r²SCAN relaxed. They are from PBE0 with 1/ε∞ of exact exchange, in one snapshot of PET-MAD's zero-point and 300 K vibrations. The channel's edges are HSE06's at r²SCAN's lattice, with the valence edge raised as spin–orbit coupling raises r²SCAN's. The code is our DFT code, but for the channel's lattice and spin–orbit shift and the glass's ε∞, which are VASP's.", "check_against_measurements": {"summary": "This method failed its check, against internal photoemission from one group on 12 channels and photoemission from seven groups on silicon. Between channels, a change in the insulator's conduction edge over the channel's valence edge was 0.68 eV off (root mean square), where 0.5 was allowed and predicting no change gives 0.70. A change of insulator was 0.69 eV off for electrons, against 0.64, and 0.87 for holes, against 0.92. Without silica, both were about twice as far off as predicting no change. Against internal photoemission, the conduction edges of insulators other than silica lay 0.5 eV too low on silicon, on average, and 0.5 eV too high on germanium. Barriers for holes were 0.7 eV too high on average, and Al₂O₃'s and HfO₂'s on silicon 0.9 to 2.3 eV too high. Nine of the alloy channels weren't compared, SiGe among them. The channel's gap, which the barrier for electrons subtracts, is unchecked, as are the density, the permittivity and the bonds.", "properties": {}}, "caveats": ["The potential feels no long-range field, and it sets where the ions near the interface end up, and so the interface's dipole. Melting eight pairs again in r²SCAN moved their mean barriers by up to 0.7 eV, and the standard errors leave that out.", "A stack has a gap if r²SCAN gives it over 0.3 eV at its one k-point. The others are averaged in, and the mean is unsound if they are the majority.", "By our own rule, a cell is partly crystallised if its cations' strongest Bragg peak is over half a perfect crystal's. Glassy ones have 0.15 to 0.4 of it, and some lie between.", "The hybrid's gaps of these glasses can miss those of real films by about 2 eV either way. Silica's is 9.9 eV against a measured 8.9 (Afanas'ev and Stesmans, 2000)."], "against_photoemission": "This very pair wasn't compared. In the check's AlLaO₃ on GaAs, the insulator's conduction edge over the channel's valence edge is 0.48 eV above one group's measured value, and the barrier for holes is 0.13 eV below what follows from that group's gap of the insulator. This design may miss by another amount.", "this_stack": {"electron_barrier_ev": 1.864, "hole_barrier_ev": 2.778, "r2scan_gap_at_one_k_point_ev": 1.608}, "mean_of_all_stacks": {"electron_barrier_ev": 2.02, "hole_barrier_ev": 2.621, "percent_with_a_gap": 100.0}, "partly_crystallised": false, "strongest_bragg_peak_of_the_cations": 0.282, "mean_atom_of_the_channel_faces": {"bonds_to_insulator_anions": 2.062, "bonds_to_insulator_cations": 0.0, "bonds_along_the_face": 0.0, "share_with_under_four_bonds": 0.0}, "largest_force_left_ev_angstrom": 0.05, "quench_ps": 13.8, "structure_from_learned_potential": {"lattice_angstrom": [[11.336, 0.0, 0.0], [0.0, 11.336, 0.0], [0.0, 0.0, 32.0]], "sites_fractional": [["Ga", 0.9461, 0.9586, 0.445], ["Ga", 0.2479, 0.2465, 0.4551], ["Ga", 0.9719, 0.4614, 0.4416], ["Ga", 0.2677, 0.7353, 0.4509], ["Ga", 0.5463, 0.0311, 0.4506], ["Ga", 0.7664, 0.2395, 0.4366], ["Ga", 0.5437, 0.5179, 0.4497], ["Ga", 0.7412, 0.7418, 0.4399], ["As", 0.128, 0.3649, 0.4005], ["As", 0.38, 0.1255, 0.4077], ["As", 0.12, 0.8612, 0.4088], ["As", 0.3836, 0.6131, 0.403], ["As", 0.6333, 0.3759, 0.4008], ["As", 0.878, 0.1075, 0.3931], ["As", 0.6222, 0.8794, 0.3993], ["As", 0.8697, 0.6128, 0.3993], ["Ga", 0.0032, 0.2478, 0.3541], ["Ga", 0.2492, 0.9979, 0.36], ["Ga", 0.0005, 0.746, 0.357], ["Ga", 0.2492, 0.4968, 0.3565], ["Ga", 0.497, 0.2496, 0.3574], ["Ga", 0.7441, 0.9944, 0.3518], ["Ga", 0.4962, 0.7484, 0.3562], ["Ga", 0.7475, 0.498, 0.3529], ["As", 0.125, 0.125, 0.31], ["As", 0.375, 0.375, 0.31], ["As", 0.125, 0.625, 0.31], ["As", 0.375, 0.875, 0.31], ["As", 0.625, 0.125, 0.31], ["As", 0.875, 0.375, 0.31], ["As", 0.625, 0.625, 0.31], ["As", 0.875, 0.875, 0.31], ["Ga", 0.0, 0.0, 0.2657], ["Ga", 0.25, 0.25, 0.2657], ["Ga", 0.0, 0.5, 0.2657], ["Ga", 0.25, 0.75, 0.2657], ["Ga", 0.5, 0.0, 0.2657], ["Ga", 0.75, 0.25, 0.2657], ["Ga", 0.5, 0.5, 0.2657], ["Ga", 0.75, 0.75, 0.2657], ["As", 0.125, 0.375, 0.2214], ["As", 0.375, 0.125, 0.2214], ["As", 0.125, 0.875, 0.2214], ["As", 0.375, 0.625, 0.2214], ["As", 0.625, 0.375, 0.2214], ["As", 0.875, 0.125, 0.2214], ["As", 0.625, 0.875, 0.2214], ["As", 0.875, 0.625, 0.2214], ["Ga", 0.0, 0.25, 0.1771], ["Ga", 0.25, 0.0, 0.1771], ["Ga", 0.0, 0.75, 0.1771], ["Ga", 0.25, 0.5, 0.1771], ["Ga", 0.5, 0.25, 0.1771], ["Ga", 0.75, 0.0, 0.1771], ["Ga", 0.5, 0.75, 0.1771], ["Ga", 0.75, 0.5, 0.1771], ["As", 0.125, 0.125, 0.1329], ["As", 0.375, 0.375, 0.1329], ["As", 0.125, 0.625, 0.1329], ["As", 0.375, 0.875, 0.1329], ["As", 0.625, 0.125, 0.1329], ["As", 0.875, 0.375, 0.1329], ["As", 0.625, 0.625, 0.1329], ["As", 0.875, 0.875, 0.1329], ["Ga", 0.0039, 0.9994, 0.0891], ["Ga", 0.2445, 0.2553, 0.0883], ["Ga", 0.0063, 0.4917, 0.0872], ["Ga", 0.2528, 0.7476, 0.0893], ["Ga", 0.4986, 0.0017, 0.0885], ["Ga", 0.7544, 0.2484, 0.087], ["Ga", 0.5044, 0.4958, 0.0865], ["Ga", 0.7467, 0.7513, 0.0893], ["As", 0.1318, 0.3747, 0.0365], ["As", 0.3668, 0.1267, 0.0464], ["As", 0.1347, 0.877, 0.0455], ["As", 0.365, 0.6154, 0.0437], ["As", 0.6319, 0.3682, 0.0396], ["As", 0.8954, 0.1337, 0.0439], ["As", 0.6256, 0.8808, 0.0417], ["As", 0.8724, 0.6185, 0.0476], ["Ga", 0.0332, 0.2298, 0.989], ["Ga", 0.2377, 0.0166, 0.9988], ["Ga", 0.9917, 0.7581, 0.011], ["Ga", 0.2747, 0.4813, 0.9888], ["Ga", 0.4704, 0.2629, 0.002], ["Ga", 0.7908, 0.9915, 0.0044], ["Ga", 0.5057, 0.7266, 0.0057], ["Ga", 0.7409, 0.5203, 0.9981], ["Ta", 0.2935, 0.3848, 0.8466], ["O", 0.064, 0.3581, 0.527], ["O", 0.7627, 0.9804, 0.7177], ["La", 0.3557, 0.1544, 0.7348], ["O", 0.002, 0.6977, 0.9569], ["O", 0.4512, 0.3713, 0.8264], ["O", 0.2463, 0.0277, 0.8048], ["O", 0.7028, 0.732, 0.6406], ["O", 0.6969, 0.5697, 0.8033], ["Ta", 0.0151, 0.5477, 0.6243], ["O", 0.0734, 0.1127, 0.8557], ["O", 0.3672, 0.1974, 0.505], ["Ta", 0.8899, 0.8003, 0.9262], ["Ta", 0.655, 0.0207, 0.7611], ["Ta", 0.0344, 0.404, 0.8122], ["La", 0.317, 0.9383, 0.6395], ["O", 0.7374, 0.1435, 0.7836], ["O", 0.8916, 0.9201, 0.5795], ["O", 0.2161, 0.0685, 0.5921], ["La", 0.5568, 0.1673, 0.646], ["La", 0.8582, 0.2593, 0.604], ["O", 0.514, 0.1739, 0.9555], ["Ta", 0.987, 0.215, 0.5093], ["O", 0.507, 0.9928, 0.7958], ["O", 0.7526, 0.2532, 0.6697], ["O", 0.5729, 0.7274, 0.7589], ["O", 0.6237, 0.653, 0.4685], ["O", 0.3923, 0.7886, 0.8161], ["O", 0.5344, 0.6318, 0.5838], ["O", 0.2093, 0.5596, 0.9445], ["O", 0.4408, 0.2781, 0.5818], ["O", 0.4729, 0.3258, 0.7112], ["O", 0.351, 0.8472, 0.4795], ["La", 0.8779, 0.1786, 0.721], ["O", 0.7035, 0.2611, 0.8764], ["O", 0.1347, 0.1131, 0.9683], ["O", 0.3991, 0.3853, 0.973], ["O", 0.5451, 0.5569, 0.684], ["O", 0.3465, 0.1498, 0.6632], ["La", 0.7278, 0.352, 0.8104], ["O", 0.1355, 0.1568, 0.4831], ["O", 0.6528, 0.9855, 0.8757], ["O", 0.3232, 0.9517, 0.9563], ["O", 0.4853, 0.7427, 0.9454], ["O", 0.7717, 0.5482, 0.9398], ["O", 0.2449, 0.6355, 0.4978], ["O", 0.7032, 0.8751, 0.7988], ["La", 0.0122, 0.6666, 0.7249], ["O", 0.5103, 0.4407, 0.5012], ["Ta", 0.4007, 0.3445, 0.5288], ["La", 0.8477, 0.141, 0.9021], ["O", 0.1228, 0.4476, 0.8612], ["La", 0.7725, 0.9432, 0.639], ["O", 0.0441, 0.3831, 0.6198], ["O", 0.7068, 0.1015, 0.5986], ["O", 0.5794, 0.7361, 0.8667], ["O", 0.1262, 0.6343, 0.6527], ["O", 0.8276, 0.2288, 0.534], ["Ta", 0.2974, 0.8819, 0.7808], ["O", 0.9566, 0.295, 0.9434], ["O", 0.7291, 0.7323, 0.5479], ["O", 0.8471, 0.8396, 0.4718], ["Ta", 0.4116, 0.472, 0.6989], ["Ta", 0.5532, 0.8958, 0.8439], ["O", 0.4287, 0.9417, 0.8804], ["O", 0.1762, 0.849, 0.8776], ["La", 0.5082, 0.7682, 0.5214], ["O", 0.1079, 0.9023, 0.6373], ["O", 0.2682, 0.3926, 0.4859], ["La", 0.5408, 0.7742, 0.688], ["Ta", 0.6987, 0.6321, 0.5944], ["La", 0.986, 0.5044, 0.9167], ["Ta", 0.0464, 0.9969, 0.5954], ["O", 0.9313, 0.5316, 0.6761], ["O", 0.931, 0.9373, 0.8987], ["O", 0.6664, 0.1396, 0.4666], ["O", 0.8036, 0.3589, 0.7456], ["O", 0.5574, 0.5214, 0.8961], ["O", 0.9273, 0.6997, 0.8816], ["O", 0.3587, 0.5344, 0.749], ["La", 0.7378, 0.4653, 0.6887], ["O", 0.0456, 0.5166, 0.772], ["O", 0.7433, 0.0559, 0.955], ["O", 0.9021, 0.3174, 0.463], ["O", 0.6114, 0.6147, 0.9854], ["O", 0.9725, 0.2544, 0.7918], ["O", 0.2866, 0.4394, 0.5615], ["La", 0.5475, 0.9772, 0.9425], ["O", 0.9409, 0.0826, 0.6406], ["O", 0.3091, 0.4501, 0.6539], ["O", 0.0962, 0.9038, 0.5461], ["O", 0.112, 0.5868, 0.5688], ["La", 0.0106, 0.851, 0.8322], ["O", 0.9873, 0.0119, 0.7812], ["Ta", 0.1571, 0.5024, 0.5175], ["O", 0.1488, 0.1582, 0.7397], ["La", 0.3122, 0.6384, 0.6034], ["O", 0.7326, 0.4735, 0.612], ["O", 0.0189, 0.5564, 0.4874], ["O", 0.0222, 0.1572, 0.5662], ["La", 0.4798, 0.5944, 0.8083], ["O", 0.5505, 0.9596, 0.6494], ["O", 0.7849, 0.6669, 0.7222], ["La", 0.7409, 0.0404, 0.5269], ["Ta", 0.092, 0.1268, 0.7949], ["O", 0.3504, 0.9245, 0.7284], ["O", 0.889, 0.8702, 0.9864], ["O", 0.3145, 0.2784, 0.889], ["La", 0.9479, 0.7526, 0.5351], ["O", 0.3668, 0.7394, 0.6599], ["O", 0.9282, 0.0573, 0.491], ["O", 0.9063, 0.7327, 0.7866], ["O", 0.1606, 0.7973, 0.7747], ["La", 0.2338, 0.0426, 0.8959], ["La", 0.2976, 0.7117, 0.9041], ["La", 0.5249, 0.3199, 0.9056], ["O", 0.724, 0.7912, 0.9294], ["La", 0.2352, 0.2747, 0.6136], ["O", 0.8957, 0.6379, 0.5955], ["La", 0.2736, 0.9915, 0.5221], ["Ta", 0.739, 0.7098, 0.7756], ["O", 0.3566, 0.8394, 0.5732], ["Ta", 0.6236, 0.649, 0.923], ["O", 0.3251, 0.5496, 0.8566], ["O", 0.5549, 0.0978, 0.7237], ["O", 0.5525, 0.9628, 0.5046], ["O", 0.195, 0.3077, 0.8054], ["O", 0.9002, 0.4291, 0.845]]}, "structure_after_r2scan": {"lattice_angstrom": [[11.336, 0.0, 0.0], [0.0, 11.336, 0.0], [0.0, 0.0, 32.0]], "sites_fractional": [["Ga", 0.9432, 0.9691, 0.4441], ["Ga", 0.2451, 0.2578, 0.4555], ["Ga", 0.9718, 0.4706, 0.4402], ["Ga", 0.2647, 0.7469, 0.4499], ["Ga", 0.5421, 0.038, 0.4491], ["Ga", 0.7642, 0.2465, 0.435], ["Ga", 0.5406, 0.5251, 0.4486], ["Ga", 0.7409, 0.7485, 0.4389], ["As", 0.1277, 0.3712, 0.3998], ["As", 0.3769, 0.1315, 0.4074], ["As", 0.1171, 0.8671, 0.4079], ["As", 0.3815, 0.6197, 0.4029], ["As", 0.6297, 0.3812, 0.4], ["As", 0.877, 0.1137, 0.3917], ["As", 0.6203, 0.8846, 0.3985], ["As", 0.8677, 0.6176, 0.398], ["Ga", 0.0053, 0.2505, 0.354], ["Ga", 0.2496, 0.9996, 0.3605], ["Ga", 0.0007, 0.748, 0.3569], ["Ga", 0.2508, 0.4998, 0.3565], ["Ga", 0.4967, 0.2503, 0.3575], ["Ga", 0.7451, 0.9959, 0.3516], ["Ga", 0.4972, 0.7499, 0.3562], ["Ga", 0.7475, 0.499, 0.3526], ["As", 0.125, 0.125, 0.31], ["As", 0.375, 0.375, 0.31], ["As", 0.125, 0.625, 0.31], ["As", 0.375, 0.875, 0.31], ["As", 0.625, 0.125, 0.31], ["As", 0.875, 0.375, 0.31], ["As", 0.625, 0.625, 0.31], ["As", 0.875, 0.875, 0.31], ["Ga", 0.0, 0.0, 0.2657], ["Ga", 0.25, 0.25, 0.2657], ["Ga", 0.0, 0.5, 0.2657], ["Ga", 0.25, 0.75, 0.2657], ["Ga", 0.5, 0.0, 0.2657], ["Ga", 0.75, 0.25, 0.2657], ["Ga", 0.5, 0.5, 0.2657], ["Ga", 0.75, 0.75, 0.2657], ["As", 0.125, 0.375, 0.2214], ["As", 0.375, 0.125, 0.2214], ["As", 0.125, 0.875, 0.2214], ["As", 0.375, 0.625, 0.2214], ["As", 0.625, 0.375, 0.2214], ["As", 0.875, 0.125, 0.2214], ["As", 0.625, 0.875, 0.2214], ["As", 0.875, 0.625, 0.2214], ["Ga", 0.0, 0.25, 0.1771], ["Ga", 0.25, 0.0, 0.1771], ["Ga", 0.0, 0.75, 0.1771], ["Ga", 0.25, 0.5, 0.1771], ["Ga", 0.5, 0.25, 0.1771], ["Ga", 0.75, 0.0, 0.1771], ["Ga", 0.5, 0.75, 0.1771], ["Ga", 0.75, 0.5, 0.1771], ["As", 0.125, 0.125, 0.1329], ["As", 0.375, 0.375, 0.1329], ["As", 0.125, 0.625, 0.1329], ["As", 0.375, 0.875, 0.1329], ["As", 0.625, 0.125, 0.1329], ["As", 0.875, 0.375, 0.1329], ["As", 0.625, 0.625, 0.1329], ["As", 0.875, 0.875, 0.1329], ["Ga", 0.0006, 0.0029, 0.0893], ["Ga", 0.2456, 0.2528, 0.0881], ["Ga", 0.004, 0.4938, 0.0869], ["Ga", 0.2513, 0.7493, 0.0893], ["Ga", 0.4983, 0.0016, 0.088], ["Ga", 0.7521, 0.2516, 0.0864], ["Ga", 0.503, 0.4978, 0.0859], ["Ga", 0.7478, 0.7505, 0.0883], ["As", 0.1279, 0.3719, 0.0381], ["As", 0.367, 0.1254, 0.0442], ["As", 0.1321, 0.8813, 0.0461], ["As", 0.3608, 0.6175, 0.043], ["As", 0.6308, 0.3742, 0.0378], ["As", 0.8926, 0.1364, 0.0433], ["As", 0.6222, 0.8783, 0.0409], ["As", 0.8756, 0.6227, 0.0442], ["Ga", 0.0274, 0.2348, 0.9881], ["Ga", 0.2296, 0.0176, 0.9975], ["Ga", 0.9929, 0.7679, 0.0077], ["Ga", 0.2642, 0.4796, 0.9906], ["Ga", 0.4677, 0.2684, 0.0007], ["Ga", 0.7828, 0.994, 0.0052], ["Ga", 0.4992, 0.7284, 0.0033], ["Ga", 0.7362, 0.5324, 0.9951], ["Ta", 0.2823, 0.4186, 0.8504], ["O", 0.0562, 0.3746, 0.523], ["O", 0.7619, 0.0099, 0.7164], ["La", 0.3587, 0.1778, 0.7378], ["O", 0.0207, 0.7294, 0.9513], ["O", 0.436, 0.4044, 0.8273], ["O", 0.2446, 0.0543, 0.8005], ["O", 0.694, 0.7565, 0.6379], ["O", 0.6874, 0.594, 0.8009], ["Ta", 0.0079, 0.5709, 0.6233], ["O", 0.0711, 0.1242, 0.8524], ["O", 0.3612, 0.2115, 0.5038], ["Ta", 0.8879, 0.8193, 0.9238], ["Ta", 0.6554, 0.0493, 0.7608], ["Ta", 0.0291, 0.4319, 0.811], ["La", 0.3093, 0.9622, 0.6413], ["O", 0.7373, 0.1727, 0.7828], ["O", 0.8846, 0.9416, 0.5792], ["O", 0.2077, 0.0908, 0.5927], ["La", 0.5515, 0.1901, 0.6459], ["La", 0.8505, 0.2823, 0.6014], ["O", 0.5025, 0.185, 0.9518], ["Ta", 0.9817, 0.2281, 0.5076], ["O", 0.508, 0.032, 0.7957], ["O", 0.7481, 0.2812, 0.6676], ["O", 0.565, 0.7586, 0.7596], ["O", 0.6207, 0.6607, 0.4659], ["O", 0.3915, 0.8249, 0.814], ["O", 0.5274, 0.6499, 0.581], ["O", 0.1841, 0.5523, 0.9483], ["O", 0.4347, 0.2918, 0.5819], ["O", 0.4616, 0.3554, 0.7157], ["O", 0.3463, 0.8634, 0.4767], ["La", 0.8723, 0.2078, 0.7204], ["O", 0.6874, 0.2815, 0.8765], ["O", 0.1321, 0.121, 0.9672], ["O", 0.3941, 0.3935, 0.9736], ["O", 0.5369, 0.5788, 0.6838], ["O", 0.344, 0.1721, 0.6641], ["La", 0.722, 0.3804, 0.8112], ["O", 0.1288, 0.1687, 0.4812], ["O", 0.651, 0.0081, 0.876], ["O", 0.3021, 0.9412, 0.9537], ["O", 0.4764, 0.7532, 0.9433], ["O", 0.7769, 0.572, 0.9388], ["O", 0.2465, 0.6487, 0.4971], ["O", 0.6985, 0.9045, 0.7977], ["La", 0.0049, 0.6944, 0.7242], ["O", 0.5065, 0.4498, 0.5], ["Ta", 0.3952, 0.3581, 0.5287], ["La", 0.8259, 0.1572, 0.9033], ["O", 0.1148, 0.4888, 0.8596], ["La", 0.7653, 0.9673, 0.6393], ["O", 0.0364, 0.406, 0.6191], ["O", 0.6992, 0.1222, 0.5975], ["O", 0.5736, 0.7664, 0.8655], ["O", 0.1197, 0.6602, 0.6503], ["O", 0.8202, 0.2446, 0.531], ["Ta", 0.2882, 0.9049, 0.7785], ["O", 0.95, 0.3046, 0.9434], ["O", 0.7218, 0.7504, 0.5449], ["O", 0.8486, 0.8468, 0.4692], ["Ta", 0.4018, 0.5009, 0.7019], ["Ta", 0.5455, 0.9277, 0.8428], ["O", 0.4247, 0.9811, 0.8791], ["O", 0.169, 0.8718, 0.8751], ["La", 0.5031, 0.7784, 0.5187], ["O", 0.1011, 0.9257, 0.6382], ["O", 0.2642, 0.4065, 0.4853], ["La", 0.5353, 0.7958, 0.6883], ["Ta", 0.692, 0.6541, 0.5926], ["La", 0.9797, 0.515, 0.9173], ["Ta", 0.0396, 0.0195, 0.5961], ["O", 0.923, 0.5603, 0.675], ["O", 0.9201, 0.9589, 0.8969], ["O", 0.6633, 0.1451, 0.4632], ["O", 0.7932, 0.3863, 0.7448], ["O", 0.5777, 0.5405, 0.8881], ["O", 0.9235, 0.7219, 0.8789], ["O", 0.3542, 0.573, 0.7509], ["La", 0.7303, 0.4912, 0.6878], ["O", 0.035, 0.5402, 0.7693], ["O", 0.7322, 0.0655, 0.9572], ["O", 0.8989, 0.3272, 0.4595], ["O", 0.6011, 0.6166, 0.9806], ["O", 0.9701, 0.2818, 0.7897], ["O", 0.2803, 0.4535, 0.561], ["La", 0.5399, 0.9885, 0.9421], ["O", 0.9361, 0.1073, 0.6389], ["O", 0.3012, 0.4741, 0.6561], ["O", 0.0898, 0.923, 0.5465], ["O", 0.104, 0.6043, 0.5669], ["La", 0.003, 0.8819, 0.83], ["O", 0.9863, 0.041, 0.7758], ["Ta", 0.1531, 0.5175, 0.5165], ["O", 0.152, 0.1934, 0.7387], ["La", 0.3056, 0.6608, 0.6028], ["O", 0.7278, 0.4959, 0.6102], ["O", 0.0215, 0.5724, 0.4834], ["O", 0.0144, 0.1759, 0.5642], ["La", 0.4717, 0.6253, 0.8137], ["O", 0.545, 0.9814, 0.6494], ["O", 0.7717, 0.6988, 0.7204], ["La", 0.7343, 0.0558, 0.5269], ["Ta", 0.0892, 0.1547, 0.7924], ["O", 0.3467, 0.9461, 0.7266], ["O", 0.8848, 0.8775, 0.9851], ["O", 0.3025, 0.3052, 0.8904], ["La", 0.9443, 0.7739, 0.5351], ["O", 0.3612, 0.7629, 0.6589], ["O", 0.921, 0.0697, 0.4892], ["O", 0.8983, 0.7623, 0.7844], ["O", 0.1503, 0.8208, 0.7718], ["La", 0.2261, 0.0641, 0.8954], ["La", 0.2564, 0.7346, 0.9168], ["La", 0.5125, 0.3452, 0.9057], ["O", 0.7204, 0.8067, 0.928], ["La", 0.2327, 0.298, 0.6168], ["O", 0.8887, 0.6594, 0.5937], ["La", 0.2705, 0.0033, 0.5235], ["Ta", 0.7298, 0.7364, 0.7747], ["O", 0.3496, 0.8574, 0.5716], ["Ta", 0.619, 0.67, 0.9198], ["O", 0.3229, 0.5798, 0.8661], ["O", 0.5564, 0.1265, 0.7223], ["O", 0.5494, 0.9728, 0.5031], ["O", 0.1857, 0.338, 0.8082], ["O", 0.8947, 0.4465, 0.8455]]}, "definitions": "The barrier for holes is the channel's valence edge less the insulator's, and that for electrons is the insulator's conduction edge less the channel's. By our own rule, the glass's valence edge passes over one filled level for every 20 anions, which in oxides usually puts it 0.2 to 0.7 eV under the highest, and with nitrogen can put it further. Its conduction edge passes over up to as many empty levels that are spread over fewer than ten atoms.", "run_times": ["r²SCAN and HSE06 on the channel's crystal in our DFT code (8 atoms): 46 s on 16 vCPUs (Intel Xeon).", "melt, quench and vibrations of the glass with PET-MAD, 6 runs (93 atoms): 707 to 1,874 s each on 4 vCPUs (AMD EPYC, Intel Xeon).", "r²SCAN relaxation of the glass in our DFT code, 6 runs (93 atoms): 169 to 746 s each on 16 vCPUs (AMD EPYC, Intel Xeon).", "levels of the glass in our DFT code, once with HSE06 and twice with dielectric-dependent PBE0, 6 runs (93 atoms): 213 to 417 s each on 16 vCPUs (AMD EPYC, Intel Xeon).", "melt and quench of the insulator on the channel with PET-MAD, 10 runs (216 atoms): 436 to 1,145 s each on 16 vCPUs (AMD EPYC, Intel Xeon).", "r²SCAN relaxation of the stack in our DFT code, 10 runs (216 atoms): 222 to 1,142 s each on 16 vCPUs (AMD EPYC, Intel Xeon)."]}